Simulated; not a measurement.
{"formula": "CdGeN2", "space_group": "I-42d", "property": "band gap", "method": {"name": "HSE06, without phonons or spin–orbit coupling, but for the values that name the coupling", "program": "dft", "known_error": "In our tests on 150 semiconductors to which it gave 1 to 4 eV, HSE06 missed the measured gap by 0.3 eV on average, and was up to about 1 eV too narrow in ionic ones."}, "values": {"band_gap_eV": 2.02, "gap_type": "direct", "valence_top_at": "Γ", "conduction_bottom_at": "Γ", "least_direct_gap_eV": 2.02, "band_gap_with_spin_orbit_eV": 2.02}, "structure": {"cell": {"a": 4.92, "c": 8.624}, "sites": [["Cd", "4a", 0, 0, 0], ["Ge", "4b", 0, 0, 0.5], ["N", "8d", 0.3186, 0.25, 0.125]], "relaxed_in": "r²SCAN", "starting_structure": "a calculated one from the Materials Project"}, "ground_state": {"method": "r²SCAN", "program": "dft", "energy_above_hull_meV_per_atom": 10, "band_gap_eV": 1.23, "magnetic_order": "none"}, "notes_on_the_results": {"notes": ["Spin–orbit coupling doesn't change the gap in r²SCAN on this structure, and so is taken not to change HSE06's.", "The remaining notes are on the crystal's structure and ground state.", "The crystal lies 10 meV per atom above another structure of this formula, one from the Materials Project in space group Pna2_1."]}, "run_times": {"this_property": ["HSE06 single point with band energies (8 atoms, 128 k-points, bands at 1 k-point): 14 s on 16 vCPUs (AMD EPYC).", "r²SCAN+SOC single point with band energies (8 atoms, 5×5×5 k-mesh, with a search for the band edges over many further k-points): 9 s on 16 vCPUs (AMD EPYC).", "Together these used 6.1 vCPU-minutes.", "Of these, the runs added for a study of the band edges with spin–orbit coupling (methods run: r²SCAN+SOC) used 2.4 vCPU-minutes.", "A calculation may also rest on runs that weren't added for it."]}}